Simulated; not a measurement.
{"formula": "SrAu4Si", "space_group": "Cmcm", "property": "relaxed structure and formation energy", "method": {"name": "r²SCAN", "program": "dft", "known_error": "On alloys and other crystals with few anions or none in our tests, it missed measured formation enthalpies by 0.05 eV per atom and volumes by 1.5% on average. Its competing phases and elements may have used any of our builds. Put on one zero, their energies agreed within 0.13 meV per atom in nine of ten, but about one magnetic run in fifty ended in another state."}, "notes": ["A learned potential took the relaxation's first steps, and DFT finished it. No distortion of lower symmetry was looked for, except any that an order of spins or orbitals brings, so the crystal may be unstable against one.", "The values with spin–orbit coupling rest on a further run, with no atom moved. All the others leave it out.", "The hull is built from a list of measured and predicted phases of these elements, in the same method. Most of those were relaxed by a learned potential and then loosely by DFT, which in a few left the potential's cell as it was.", "In our tests the cohesive energies of 22 transition metals missed by 0.4 eV per atom on average, and a compound carries its elements' errors in proportion.", "The states at the Fermi level are averaged over about 0.1 eV.", "A label such as Au1 counts that element's sites, in the structure's order.", "The formation energy is relative to fcc Sr (ferromagnetic in r²SCAN, unlike the real metal; the moments lower that metal by about 8 meV per Sr atom), fcc Au and diamond Si.", "Our list of phases has no other structure of this formula, so none was compared."], "structure": {"cell": {"a": 4.508, "b": 20.169, "c": 5.689}, "sites": [["Sr", "4c", 0, 0.3787, 0.25], ["Au", "4a", 0, 0, 0], ["Au", "4c", 0, 0.5549, 0.25], ["Au", "8f", 0, 0.2078, 0.5027], ["Si", "4c", 0, 0.1086, 0.25]], "relaxed_in": "r²SCAN", "before_relaxation": {"source": "a calculated one from the Alexandria database", "space_group": "Cmcm", "cell": {"a": 4.593, "b": 20.112, "c": 5.777}, "sites": [["Sr", "4c", 0, 0.3788, 0.25], ["Au", "4a", 0, 0, 0], ["Au", "4c", 0, 0.5561, 0.25], ["Au", "8f", 0, 0.2076, 0.5035], ["Si", "4c", 0, 0.1081, 0.25]]}}, "values": {"formation_energy_eV_per_atom": -0.444, "energy_above_hull_meV_per_atom": 61, "cohesive_energy_eV_per_atom": 3.8, "band_gap_eV": 0.0, "states_at_fermi_level_per_eV_per_atom": 0.31, "unenhanced_sommerfeld_coefficient_mJ_per_K2_per_mol_of_atoms": 0.73, "density_g_per_cm3": 11.6, "volume_Å3_per_atom": 21.55, "magnetic_order": "none", "formation_energy_with_spin_orbit_eV_per_atom": -0.451, "band_gap_with_spin_orbit_eV": 0.0, "states_at_fermi_level_with_spin_orbit_per_eV_per_atom": 0.3, "dimensions_of_bonding": 3, "is_polar": false, "nearest_neighbours_Å": {"Au–Si": 2.46, "Sr–Au": 3.14}, "neighbours": {"Sr": "13 Au at 3.14 to 3.73 Å and 4 Si at 3.64 Å", "Au1": "2 Si at 2.61 Å, 6 Au (2 at 2.84 and 4 at 2.89 Å) and 4 Sr at 3.62 Å", "Au2": "2 Si at 2.50 Å (129° apart), 4 Au at 2.89 Å and 3 Sr (2 at 3.14 and 1 at 3.56 Å)", "Au3": "1 Si at 2.46 Å, 4 Au (1 at 2.81, 2 at 2.82 and 1 at 2.87 Å) and 3 Sr (2 at 3.18 and 1 at 3.73 Å)", "Si": "6 Au (2 at 2.46, 2 at 2.50 and 2 at 2.61 Å)"}, "lowest_mixture_of_other_formulas": [{"formula": "SrAu3Si", "space_group": "P4/nmm", "share_of_atoms": 0.833, "formation_energy_eV_per_atom": -0.606, "structure_is_by_analogy": true}, {"formula": "Au", "share_of_atoms": 0.167}], "energy_above_that_mixture_meV_per_atom": 61}, "notes_on_the_results": {"notes": ["No lower state came from starting with parallel spins."]}, "run_times": {"relaxation_and_ground_state": ["The learned potential PET-MAD, first guess at the structure, which DFT may not use (12 atoms): 9 s on 4 vCPUs (Intel Xeon).", "r²SCAN single point, 5 runs (12 atoms): from 10 s (120 k-points, light settings) to 25 s (336 k-points) on 4 vCPUs (AMD EPYC), summing to 89 s.", "r²SCAN relaxation (12 atoms, 200 k-points, 6 steps): 16 s on 16 vCPUs (Intel Xeon).", "r²SCAN single point with band energies (12 atoms, 216 k-points, bands at 190 k-points): 15 s on 16 vCPUs (AMD EPYC).", "r²SCAN single point with density of states (12 atoms, 100 k-points, 800-point k-mesh for the density of states): 13 s on 16 vCPUs (AMD EPYC).", "r²SCAN+SOC single point with density of states (12 atoms, 100 k-points, 800-point k-mesh for the density of states): 39 s on 16 vCPUs (AMD EPYC).", "Together these used 29 vCPU-minutes."]}}